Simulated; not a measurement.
{"formula": "FeNi15Zn4", "space_group": "P4/mmm", "property": "Bader charges", "method": {"name": "r²SCAN, with Bader's analysis of the density", "program": "our DFT code", "known_error": "In our tests on over 100 crystals, our DFT code's and VASP's mean charges of an element differed by 0.01 e in the median, and by about 0.3 e at most, in perchlorates, where our DFT code's match a calculation with all the electrons."}, "notes": ["Sites are numbered by element in the order of the structure's list, and are given only where an element's atoms differ by 0.05 e or more.", "A Bader charge is not an oxidation state: in a salt it's usually smaller, and in an alloy it also counts how the atoms share the space.", "Our own script averages the atoms' charges, and gives any maximum of the density on a bond between two like atoms of a non-metal or metalloid to those atoms.", "Electrons between the atoms, as in an electride, count as an atom's unless the density has a maximum there.", "The remaining notes are on the crystal's structure and ground state.", "r²SCAN puts the magnetic metals Cr, Fe and Co too low in energy beside many of their compounds, so one that has been made can seem unstable, most of all where that element is among its competing phases.", "r²SCAN can give a metal moments that are too large, or that the real one lacks, and can choose the wrong order."], "structure": {"cell": {"a": 3.53, "c": 17.62}, "sites": [["Fe", "1a", 0, 0, 0], ["Ni", "1c", 0.5, 0.5, 0], ["Ni", "2e", 0, 0.5, 0.5], ["Ni", "2h", 0.5, 0.5, 0.199], ["Ni", "2h", 0.5, 0.5, 0.3998], ["Ni", "4i", 0, 0.5, 0.0978], ["Ni", "4i", 0, 0.5, 0.2993], ["Zn", "2g", 0, 0, 0.1994], ["Zn", "2g", 0, 0, 0.3996]], "relaxed_in": "r²SCAN", "starting_structure": "a calculated one from the Alexandria database"}, "values": {"mean_charges_e": {"Fe": 0.53, "Ni": -0.12, "Zn": 0.32}, "charges_of_unlike_sites_e": {"Ni1": -0.16, "Ni2": -0.11, "Ni3": -0.11, "Ni4": -0.11, "Ni5": -0.14, "Ni6": -0.11}, "mean_basin_volumes_Å3": {"Fe": 10.0, "Ni": 11.2, "Zn": 10.4}}, "ground_state": {"method": "r²SCAN", "program": "our DFT code", "energy_above_hull_meV_per_atom": 16, "magnetic_order": "ferromagnetic"}, "run_times": {"this_property": ["Our DFT code, r²SCAN single point with Bader charges (20 atoms, 1,014 k-points, spin-polarised): 3.2 min on 16 vCPUs (Intel Xeon)."]}}